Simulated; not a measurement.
{"formula": "Li2CuRhO4", "space_group": "P2/m", "property": "magnetic ordering temperature, exchange couplings and magnons", "method": {"name": "r²SCAN linear response, with a classical Monte Carlo", "program": "The DFT code and UppASD 6.0.2"}, "notes": ["These values belong to the calculated collinear order, which may well not be the real one, and another order would have others.", "The spins are turned slightly, with all the electrons free to relax, and the energy is mapped on E = −Σ J e·e over pairs of unit vectors, so a positive J favours parallel spins.", "The response leaves out the U with which the crystal was relaxed.", "The Curie–Weiss temperature is much rougher than an ordering temperature, and can have the wrong sign where couplings compete.", "A coupling's neighbours are the number of such pairs that an atom of its first site has, on average.", "The remaining notes are on the crystal's structure and ground state.", "r²SCAN+U can choose the wrong magnetic order, or give one to a crystal that really has none."], "caution": "Some of these results are doubtful; see the notes after them.", "values": {"curie_temperature_K": 139, "mean_field_temperature_K": 377, "curie_weiss_temperature_K": 231, "model_keeps_the_order": true, "magnon_bandwidth_meV": 597, "mean_spins_with_what_they_induce_μB": {"Cu": 0.68, "Rh": 0.68}, "chief_couplings": [{"pair": "Cu–Cu", "distance_Å": 2.82, "neighbours": 2, "spins": "parallel", "J_meV": 7.9}, {"pair": "Cu–Cu", "distance_Å": 5.64, "neighbours": 2, "spins": "parallel", "J_meV": 3.5}, {"pair": "Cu–Cu", "distance_Å": 5.71, "neighbours": 2, "spins": "parallel", "J_meV": 1.1}, {"pair": "Cu–Cu", "distance_Å": 6.23, "neighbours": 4, "spins": "parallel", "J_meV": 2.9}, {"pair": "Rh–Rh", "distance_Å": 2.82, "neighbours": 2, "spins": "parallel", "J_meV": 48.4}, {"pair": "Cu–Rh", "distance_Å": 3.12, "neighbours": 4, "spins": "opposed", "J_meV": -2.4}, {"pair": "Cu–Rh", "distance_Å": 5.06, "neighbours": 4, "spins": "opposed", "J_meV": 0.7}]}, "structure": {"cell": {"a": 5.312, "b": 2.818, "c": 5.559, "beta": 116.64}, "sites": [["Li", "1a", 0, 0, 0], ["Li", "1f", 0, 0.5, 0.5], ["Cu", "1e", 0.5, 0.5, 0], ["Rh", "1g", 0.5, 0, 0.5], ["O", "2m", 0.3093, 0, 0.7421], ["O", "2n", 0.2251, 0.5, 0.2738]], "relaxed_in": "r²SCAN+U (U = 3 eV on Cu)", "starting_structure": "a calculated one from the Alexandria database"}, "ground_state": {"method": "r²SCAN+U", "program": "dft", "energy_above_hull_meV_per_atom": 26, "magnetic_order": "ferrimagnetic", "kind_of_order_is_decided_in_this_method": false}, "notes_on_the_results": {"notes": ["An oxide or a halide without a gap is often a false metal, whose couplings can be far from the real crystal's.", "In this calculation it is a metal.", "All of one atom's couplings add up to: Cu +44.7, Rh +104 meV. In such a sum each counts as positive where it favours this order. The model fades them out between 12 and 24 Å, and each sum is of the faded ones, though the chief couplings are given whole. In the model, parallel spins lie 7.2 meV per spin above this order, with the structure held.", "In the model this order is stable against every small turn, so no spiral, canting or other order lies lower.", "In one direction its order has next to no stiffness, since its layers or chains are hardly coupled or since couplings cancel, and a lone layer or chain of such spins never quite orders. So the Monte Carlo's figure is only an estimate: the temperature at which the order spreads across the finite sample that was simulated, or across one of its layers. Whether and where the real crystal orders would depend on its anisotropy and on quantum fluctuations, which are left out.", "The magnons are from linear spin-wave theory without anisotropy, and long waves travel at 28 km/s in the fastest direction and 11 in the slowest. The higher magnons would be broadened by the electrons' spin flips. The model holds these small moments at a fixed size, so its magnons may be far off.", "The response is on a k-mesh of 1,296 points, with a smearing of 0.1 eV.", "Moments this small change their size as they turn, which the model leaves out, so the temperatures may be wrong by a factor of two or more.", "A metal's distant couplings converge slowly. In our test on 142 metals of up to 16 atoms, by the force theorem, a k-mesh 1.5 times as fine, with the couplings faded out by 36 Å, changed the mean-field temperature by a median 1%. It changed those stiffnesses and magnon speeds that we would give as values by a median 3%, and one in ten by over 14%, and it reversed the order's stability against small turns in 9 of the metals.", "The remaining notes are on the crystal's structure and ground state.", "The magnetic order is undecided, since the lowest states are too close to rank with confidence.", "The crystal comes out as a metal with its U, which suits insulators: a U favours moments, and an order of charges or orbitals that would open a gap can be missed.", "The ground state leaves out spin–orbit coupling, which is strong on Rh, and can change or remove the moments, and with them the order and any gap."]}, "run_times": {"this_property": ["r²SCAN single point (8 atoms, 200 k-points, spin-polarised, light settings): 26 s on 4 vCPUs (Intel Xeon).", "r²SCAN single point with exchange couplings (8 atoms, 1,296 k-points, spin-polarised): 10 min on 8 vCPUs (Intel Xeon).", "UppASD, classical Heisenberg Monte Carlo temperature scan with the model's ground state and spin waves (2 spins and 1,538 couplings per cell, supercells of some thousands of spins): 4.2 min on 2 vCPUs (AMD EPYC).", "Together these used 92 vCPU-minutes."]}}